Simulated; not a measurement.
{"film": "amorphous In–Ga–Zn oxide (In:Ga:Zn = 2:1:1)", "defect": "one H in an oxygen vacancy", "series": "Single H atoms in oxygen vacancies in amorphous In–Ga–Zn oxide (In:Ga:Zn = 2:1:1), from site to site", "method": "Plane-wave PAW DFT in our DFT code, at the one k-point (¼, ¼, ¼) and at the film's own fixed lattice. r²SCAN found the structures, with the middle of a smooth cutoff at 330 eV in the searches and then at 540 eV. HSE06, DD-PBE0 and HISS are single points at those structures, at 510 eV. DD-PBE0 has 1/ε∞ = 0.267 of exact exchange, by the film's calculated ε∞, and HISS is a double range-separated hybrid. An even number of electrons was relaxed without spin, and then tested for a lower magnetic state in r²SCAN, but in the hybrids only at saddles with a narrow gap. \"HSE06, relaxed\" is no single point, but has each structure converged again in HSE06. At each charge DFT relaxed starting structures about the site, and for a full shell that stayed there a learned potential proposed more. The lowest form at the site was taken, which needn't be the lowest in the cell. Where hops were searched, it then settled, step by step, into any lower minimum that it reaches with its electrons kept, either over less than 0.2 eV or, if that minimum is no hop away, by a way no higher than its lowest hop. Values are for the settled form unless they say otherwise. Only forms with the H on metal were searched, and a hydroxyl beside trapped electrons may lie lower. Further electrons count as the defect's if a metal within 4.2 Å of the H has a good share of them, so their trap may be a new bond beside it. Some starts at −1 moved metals or an O by 1 to 3 Å to make room for one, and how fast such a form arises is unknown. The learned potential followed up only the first round of those starts, and only where that gave a new or lower form. A formation energy has the Fermi level at the conduction edge, counts O from ½O₂ and H from ½H₂ at rest, and has Kumagai and Oba's correction for a charge's images. A level (q/q′) is the Fermi level at which those charges tie. Levels are counted from the same method's conduction edge in the perfect cell, with its atoms at rest, so a negative one is in the gap and a positive one in the band. That edge is at Γ, from a 2×2×2 mesh. Electrons that spread over more than a quarter of the atoms are the band's, and give no value. Atoms' shares and charges, lengths and harmonic wavenumbers are r²SCAN's. A free energy adds the ideal gas and three modes for each atom that comes or goes, and no other change in the film's vibrations or edges. To see whether the glass itself had relaxed, each full shell's form was undone, with any missing O put back in the best of up to 25 holes. A form one hop away wasn't, and may include such a gain. It's the end of one of the lowest few hops, and others may end lower. In, Ga and Zn count as bonded to O within 2.65, 2.35 and 2.5 Å, and to H within 2.45, 2.2 and 2.25. A bond to O is broken or made if it passes that by 0.15 Å on both sides. Coordinates are in Å from the O, the vacant site, the H or the middle of two H.", "film's_making": "The film is modelled by 8 cubic, periodic and stoichiometric cells of 171 atoms, with no surface and no hydrogen of their own. A learned potential cooled each from a melt, at 10 K/ps from 1,900 to 700 K, at no pressure. r²SCAN relaxed the cells to zero pressure, though a cube keeps a shear stress of about 1 GPa, and aged them: it put a vacancy (neutral, and +2) or a proton at each O, or a hydride beside each metal atom, relaxed, undid that and relaxed again, and kept any form that was over 0.04 eV lower with no O–O or metal–metal bond. A wider search can still find lower ones. A sputtered or ALD film isn't made so, and its structure may differ.", "known_errors": "At 34 sites r²SCAN's search was repeated with twice the effort and another seed. Of their 60 forms, 49 kept their energy within 0.05 eV. Seven came out lower, by up to 0.4 eV (about 30% of r²SCAN's gap), and four higher, by up to 0.75. Forms in five compositions were relaxed again in cells eight times as large, in r²SCAN at the lower cutoff and with no new search. Some bare vacancies then gave their electrons to the band, and fell by 0.4 to 1.5 eV (30% of r²SCAN's gap or more), so the small cell can hold forms that a film wouldn't. They were all three neutral ones whose filled level lay within 0.3 eV of the conduction edge, three of 13 from there to 0.7, and seven of nine at +1 within 0.6, but none of 13 deeper forms. With electrons kept at the defect, 39 levels moved by 0.05 eV (root mean square; 4% of that gap), and 81 formation energies by 0.06, but 20 others, in which more than five atoms move over 0.5 Å, by 0.18 (15%). At the same structures, 16 r²SCAN levels differed in VASP by 0.04 eV, and 40 formation energies by 0.07 (root mean squares; 3 and 5% of the gap). From each method's conduction edge, 29 levels lay on average 0.57 eV higher in r²SCAN than in the RPA with G₀W₀'s edge, and 0.40 higher in HSE06 (19 and 14% of G₀W₀'s gap). DD-PBE0's and HISS's differed from the RPA's by 2 and 5% of it (root mean squares), though their gaps are 17% wider. Those tests were made before starts that rearrange the film were added at −1. With about twice the starts, that form's energy then stayed within 0.05 eV at 11 of 16 sites, fell at two, by up to 0.7 eV (about half of r²SCAN's gap), and rose at three, by up to 0.5. In cells eight times as large, 20 forms with two electrons trapped beside one H were relaxed again too. Five of the nine whose filled level lay over r²SCAN's conduction edge or within 0.3 eV of it gave them to the band, but none of 11 deeper ones. With their electrons kept, their levels moved by 0.05 eV (root mean square; 3% of r²SCAN's gap). ", "lab_check": "We found no measured thermodynamic level or formation energy of this defect in an amorphous film, so those and their trends with composition are unchecked. In crystalline ZnO, r²SCAN makes H on an O site a shallow donor, as is observed. Five of hydrogen's harmonic wavenumbers in crystalline ZnO and In₂O₃ were 5.3% from measured ones in r²SCAN (root mean square, with the stretches' anharmonicity taken out), which just misses our bar of 5%. This defect's two were 8% low and 5% high. HSE06's gap of amorphous InGaZnO₄ is 21% under measured ones, and DD-PBE0's and HISS's are 8 to 9% over.", "cell": {"atoms": "In36 Ga18 Zn18 O99", "side_Å": 13.0, "film's_density_g/cm³": 6.1}, "site": "cell 3, site 146 (InGaZn), an O that was chosen at random, apart from its cell's others", "that_O_in_the_perfect_film": {"its_metals_(and_how_many_O_each_has)": "Ga at 1.84 Å (5 O), Zn at 1.86 Å (4 O), In at 2.14 Å (6 O)", "Bader_charge_e": -1.29, "electron's_potential_energy_over_the_mean_at_O_eV": -0.17, "atoms_within_3.5_Å_xyz": "O 0.00 0.00 0.00; Ga -0.47 -0.90 1.54; Zn 1.82 0.15 -0.34; In -0.54 2.04 -0.35; O -1.26 -2.37 0.08; Ga -0.84 -1.99 -1.70; O -2.48 1.52 -0.01; O 0.01 2.55 1.69; O 0.89 -2.21 1.93; O -0.51 1.70 -2.51; O 0.15 0.09 3.15; O 2.80 -1.51 -0.81; O 0.45 -1.45 -2.97; O 1.44 2.94 -0.73; O -2.14 -1.21 2.31; O 2.45 0.91 -2.20; O 3.29 0.97 0.58; O -2.33 -1.06 -2.37"}, "cell's_gap_eV": {"r²SCAN": 1.32, "HSE06": 2.39, "DD-PBE0": 3.25, "HISS": 3.36, "HSE06, relaxed": 2.46}, "calculated_static_permittivity_in_the_correction": 13.8, "charges": [{"charge": "+1", "starting_structures": "28", "hydrogen_is": "H on metal", "hydrogen": [{"nearest_O_Å": 2.781, "its_metals": "Zn at 1.65 Å (3 O), In at 2.04 Å (5 O)", "Bader_charge_e": -0.46}], "from_the_chosen_site_Å": 0.4, "film's_change": {"furthest_move": "Ga by 1.84 Å", "move_over_0.5_Å": "1 Ga, 1 Zn, 9 O and 2 In", "bonds_broken": "7 In–O, 1 Ga–O and 2 Zn–O", "bonds_made": "6 In–O, 4 Ga–O and 3 Zn–O"}, "atoms_within_3.5_Å_xyz": "H 0.00 0.00 0.00; Zn 1.09 -0.39 1.17; In -0.87 1.81 -0.39; O -2.58 0.89 0.55; Ga -1.53 0.55 2.26; O -0.65 2.27 1.76; O 2.80 0.49 0.82; O 0.19 0.10 2.96; O -0.82 1.47 -2.46; O -1.59 -2.56 0.20; O 1.02 2.79 -0.58; Ga -1.24 -2.38 -1.57; O 0.99 -2.26 1.94; O 2.18 0.74 -2.21; O 0.10 -1.85 -2.84", "H's_wavenumbers_cm⁻¹": [1497, 823, 609], "formation_energy_eV": {"r²SCAN": 2.71, "HSE06": 2.75, "DD-PBE0": 3.15, "HISS": 3.48, "HSE06, relaxed": 2.85}, "of_which_the_images'_correction_in_r²SCAN_eV": 0.12, "to_add_for_a_free_energy_eV": {"note": "Those two gases can't be in equilibrium together. In H₂, water sets a far lower potential for O, which wasn't calculated."}}, {"charge": "0", "starting_structures": "12, of which 11 gave electrons to the conduction band", "hydrogen_is": "H on metal", "hydrogen": [{"nearest_O_Å": 2.673, "its_metals": "Ga at 1.78 Å (2 O), Zn at 1.80 Å (3 O), In at 2.23 Å (5 O)", "Bader_charge_e": -0.46}], "trapped_electrons": {"of_the_highest_filled_level": "Ga with 2 O has 32% (and gains 0.69 e)"}, "from_the_chosen_site_Å": 0.59, "film's_change": {"furthest_move": "In by 1.49 Å", "move_over_0.5_Å": "1 In, 2 Zn, 2 Ga and 5 O", "bonds_broken": "4 In–O, 2 Ga–O and 1 Zn–O", "bonds_made": "4 In–O, 1 Ga–O and 3 Zn–O"}, "trapped_electrons'_Kohn–Sham_level_eV": {"r²SCAN": -0.03, "HSE06": -0.55, "DD-PBE0": -1.34, "HISS": -1.15}, "formation_energy_eV": {"r²SCAN": 6.77, "HSE06": 6.62, "DD-PBE0": 6.63, "HISS": 6.86}}, {"charge": "−1", "starting_structures": "117, of which 73 gave electrons to the conduction band, 5 trapped their charge elsewhere in the film and 13 were passed over, as undoing such a form left the glass itself lower", "hydrogen_is": "H on metal", "hydrogen": [{"nearest_O_Å": 2.446, "its_metals": "Zn at 1.71 Å (2 O), Ga at 1.80 Å (4 O)", "Bader_charge_e": -0.47}], "trapped_electrons": {"of_the_highest_filled_level": "Ga with 3 O has 15% (and gains 0.62 e), In with 5 O has 10% (and gains 0.44 e), Zn with 2 O has 9% (and gains 0.37 e)", "closest_of_those_metals": "In–Zn at 2.71 Å, against 3.03 in the perfect film"}, "from_the_chosen_site_Å": 1.8, "film's_change": {"furthest_move": "O by 0.79 Å", "move_over_0.5_Å": "4 O and 1 Zn", "bonds_broken": "3 In–O and 2 Zn–O", "bonds_made": "2 In–O and 2 Zn–O"}, "atoms_within_3.5_Å_xyz": "H 0.00 0.00 0.00; Zn 0.68 1.47 0.55; Ga -1.45 -0.66 -0.84; Zn 1.35 -1.40 1.28; O -0.33 -0.26 -2.41; O -2.08 -0.97 0.92; O 2.36 -0.73 -0.31; O 0.11 -0.64 2.69; Ga -1.22 0.79 2.37; In 1.75 0.06 -2.25; O 1.46 2.09 -1.30; O -1.33 -2.46 -1.51; O 0.28 -3.09 0.88; Zn -1.14 -2.27 2.11; O -2.98 0.29 -1.44; O 2.37 2.04 1.36", "H's_wavenumbers_cm⁻¹": [1372, 937, 747], "trapped_electrons'_Kohn–Sham_level_eV": {"r²SCAN": -0.5, "HSE06": -1.16, "DD-PBE0": -1.96, "HISS": -1.78}, "formation_energy_eV": {"r²SCAN": 5.21, "HSE06": 4.89, "DD-PBE0": 4.58, "HISS": 5.04}, "of_which_the_images'_correction_in_r²SCAN_eV": 0.06, "to_add_for_a_free_energy_eV": {"for its H, against 0.05 bar of H₂": {"100 °C": 0.31}, "note": "Those two gases can't be in equilibrium together. In H₂, water sets a far lower potential for O, which wasn't calculated."}}], "level_(+1/−1)_from_the_conduction_edge_eV": {"r²SCAN": 1.25, "HSE06": 1.07, "DD-PBE0": 0.72, "HISS": 0.78}, "stable_charge_at_the_conduction_edge,_before_any_hop": {"r²SCAN": "+1", "HSE06": "+1", "DD-PBE0": "+1", "HISS": "+1"}, "those_methods_agree_on_it": true, "formation_energy_of_this_site's_vacancy_with_no_H,_before_any_settling_elsewhere,_by_charge_eV": {"+2": {"r²SCAN": 2.66, "HSE06": 2.87, "DD-PBE0": 3.65, "HISS": 4.09, "HSE06, relaxed": 3.02}, "0": {"r²SCAN": 3.57, "HSE06": 3.37, "DD-PBE0": 3.41, "HISS": 3.68, "HSE06, relaxed": 3.4}}, "energy_of_filling_it_from_H₂,_for_each_H,_with_electrons_at_the_conduction_edge_eV": {"from charge 0 to +1": {"r²SCAN": -0.86, "HSE06": -0.63, "DD-PBE0": -0.26, "HISS": -0.21, "HSE06, relaxed": -0.55}, "from charge +2 to +1": {"r²SCAN": 0.04, "HSE06": -0.12, "DD-PBE0": -0.51, "HISS": -0.61, "HSE06, relaxed": -0.17}}, "repeats": [{"method": "Exact exchange with RPA correlation in our DFT code, on r²SCAN's orbitals, with a screening cutoff of 200 eV and at the same k-point and structures. The program warns of so coarse a mesh, but in one InGaZnO₄ cell a 2×2×2 one moved a level and two barriers by under 0.01 eV (about 1% of a barrier). The gap and the edge are G₀W₀'s, on r²SCAN, with a 2×2×2 mesh and a screening cutoff of 100 eV, and the images' correction is r²SCAN's.", "cell's_gap_eV": 2.67, "level_(+1/−1)_from_the_conduction_edge_eV": 0.76}], "notes": ["At charge +1, the film doesn't go back once the defect is undone, but in r²SCAN stays 0.37 eV over where it began.", "At charge 0, in relaxed HSE06, the electrons lie in the conduction band, so there is no value.", "At charge 0, in r²SCAN and HSE06, the highest filled level lies over the conduction edge or within 0.6 eV of it, so in a larger cell the band may take its electrons.", "At charge 0, the program warns of gap_may_close in relaxed HSE06.", "At charge 0, relaxing in HSE06 led to another structure, with a move of 1.7 Å, so that has no value.", "At charge 0, the form given is a separate and much higher structure, and not the lowest charge's form with one electron fewer, so no level is taken from it.", "At charge −1, relaxing in HSE06 led to another structure, with a move of 0.6 Å, so that has no value."], "note_on_the_runs": "A run of rough relaxations has up to four, with the time of all and the steps of the longest.", "run_times": ["rough r²SCAN relaxations of a search, in our DFT code, 27 runs (171 atoms): 52 to 858 s each on 8 vCPUs (AMD EPYC, Intel Xeon).", "relaxations with a learned potential, and not DFT, 2 runs (171 atoms): 7 to 8 s each on one shared H100.", "rough r²SCAN relaxations of a search, in our DFT code, 91 runs (171 atoms): 133 to 2,379 s each on 4 vCPUs (AMD EPYC, AMD EPYC 9755, Intel Xeon).", "r²SCAN relaxation and single point, in our DFT code, 7 runs (171 atoms): 244 to 2,001 s each on 8 vCPUs (AMD EPYC, AMD EPYC 9755, Intel Xeon).", "single points in HSE06, DD-PBE0, HISS, with the search for lower states, in our DFT code, 3 runs (171 atoms): 40 to 102 s each on one H100.", "HSE06 relaxation and single point, in our DFT code, 3 runs (171 atoms): 28 to 74 s each on one H100.", "single points in HSE06, DD-PBE0, HISS, with the search for lower states, in our DFT code, 2 runs (171 atoms): 40 to 56 s each on one H200.", "HSE06 relaxation and single point, in our DFT code, 2 runs (171 atoms): 22 to 24 s each on one H200.", "r²SCAN force constants by finite differences, in our DFT code, 3 runs (171 atoms): 229 to 395 s each on 8 vCPUs (AMD EPYC, AMD EPYC 9755).", "the molecule O₂ in each method, in our DFT code (2 atoms): 291 s on 8 vCPUs (AMD EPYC).", "the molecule H₂ in each method, in our DFT code (2 atoms): 179 s on 8 vCPUs (AMD EPYC).", "single point with r²SCAN, then GW, in our DFT code (171 atoms): 42 s on one H100.", "single point with r²SCAN, then the RPA, in our DFT code (171 atoms): 89 s on one H200.", "single point with r²SCAN, then the RPA, in our DFT code (171 atoms): 98 s on one H100.", "single points in r²SCAN, HSE06, DD-PBE0, HISS, with the search for lower states, in our DFT code (171 atoms): 134 s on one H200.", "single points in HSE06, with the search for lower states, in our DFT code (171 atoms): 36 s on one H200."]}